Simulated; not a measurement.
{"formula": "KTlCdCl6", "space_group": "P312", "property": "orbital make-up of the electronic states", "method": {"name": "r²SCAN+rVV10, with Löwdin's projections of the states", "program": "our DFT code", "known_error": "In our tests on 61 crystals, our DFT code and VASP agreed within 0.05 eV on a centre and 1 point on a share nine times in ten, but another choice of orbitals often changes a share by 10 to 60% of itself, and typically moves a centre by 0.1 eV, or by 0.3 for an early metal's d and 0.7 for a metal's p."}, "notes": ["Our DFT code projects the states on free atoms' orbitals, made orthogonal by Löwdin's method, and our own script averages over energy, so counts and shares are approximate.", "A shell's centre is the mean energy of the middle 80% of its filled states, over all its element's atoms, and its marks are the means around their 10% and 90% points. Its count includes its share of the bonds, so a formally empty shell has one too.", "In our tests against measurement (in arXiv:1505.05245 and arXiv:2007.11150), r²SCAN put the d states of Zn and Cd 1.6 to 3.2 eV too high.", "Energies are from the valence-band top, and states are counted down to −17 eV. A shell may have gaps between its marks, so its centre is a mean and needn't be a level. Weight in a distant band can pull a mark far out, and the centre too.", "The shares of the highest filled and the lowest empty state are means over any states that are degenerate with them. Those within 0.3 eV can differ, since a flatter band nearby can outweigh that state.", "The rest of the states lies in shells that aren't named, such as most elements' outer s, or in no orbital, as between the atoms. Most metals' empty p shells aren't projected on, so their neighbours' counts and shares take in part of that weight.", "These states are calculated without spin–orbit coupling, which would split Tl 6p.", "The remaining notes are on the crystal's structure and ground state.", "The gap of a halide in r²SCAN+rVV10 is typically 25 to 35% too narrow, by our tests."], "structure": {"cell": {"a": 6.759, "c": 6.624}, "sites": [["K", "1a", 0, 0, 0], ["Tl", "1d", "1/3", "2/3", 0.5], ["Cd", "1f", "2/3", "1/3", 0.5], ["Cl", "6l", 0.0026, 0.3709, 0.273]], "relaxed_in": "r²SCAN+rVV10", "starting_structure": "a calculated one from the Alexandria database"}, "values": {"filled_shells": {"K 3p": {"electrons_per_atom": 6.0, "centre_eV": -10.9, "lower_mark_eV": -10.9, "upper_mark_eV": -10.9}, "Tl 6s": {"electrons_per_atom": 1.0, "centre_eV": -5.47, "lower_mark_eV": -12.7, "upper_mark_eV": -4.8}, "Tl 6p": {"electrons_per_atom": 1.3, "centre_eV": null, "lower_mark_eV": null, "upper_mark_eV": -1.7}, "Cd 4d": {"electrons_per_atom": 10.0, "centre_eV": -6.16, "lower_mark_eV": -6.3, "upper_mark_eV": -5.6}, "Cl 3p": {"electrons_per_atom": 5.5, "centre_eV": -1.02, "lower_mark_eV": -2.9, "upper_mark_eV": -0.1}}, "shares_within_0.3_eV_of_the_valence_band_top_percent": {"Cl 3p": 96, "Cd 4d": 3, "the rest": 1}, "shares_within_0.3_eV_of_the_conduction_band_bottom_percent": {"Cl 3p": 47, "Tl 6s": 44, "the rest": 9}, "shares_of_the_highest_filled_state_percent": {"Cl 3p": 94, "Cd 4d": 5, "the rest": 1}, "shares_of_the_lowest_empty_state_percent": {"Tl 6s": 41, "Cl 3p": 41, "the rest": 18}}, "ground_state": {"method": "r²SCAN+rVV10", "program": "our DFT code", "energy_above_hull_meV_per_atom": 5, "magnetic_order": "none"}, "notes_on_the_results": {"notes": ["Part of Tl 6p lies far down, among the s bands, which pull its lower mark down to −13.6 eV, and can pull its centre too, which comes out at −6.63 eV, so neither is given as a value.", "The highest energy at which K 3p holds most of the states is −10.87 eV, and the next band begins 1.05 eV above that."]}, "run_times": {"this_property": ["Our DFT code, r²SCAN+rVV10 single point with density of states (9 atoms, 100 k-points, 900-point k-mesh for the density of states): 27 s on 16 vCPUs (Intel Xeon)."]}}